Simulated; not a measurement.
{"material": "amorphous SiO₂/largely crystalline HfO₂ with an oxide layer of 75% Gd and 25% Li", "family": "dipole layers between amorphous silica and largely crystalline hafnia", "design": {"dopant": "Gd", "codopant": "Li", "share": 25}, "added_cations_1e14_per_cm2": {"Gd": 5.44, "Li": 1.81}, "method": "Learned potentials made this structure. NEP89 quenched the two films, and PET-MAD relaxed them, and then, with every mass set to 25 u, melted the middle of the stack at 5000 K, held it at 3200 K for 4.5 ps, cooled it to 1400 K in 9 ps and then to 100 K, and relaxed it. r²SCAN in VASP at 420 eV (PAW, Γ point, dipole correction) then relaxed it for up to 12 steps, towards 0.12 eV/Å. Atoms tagged 0 stayed where the potentials put them, and those tagged 2 moved as one body. A threshold shift is the vacuum step of a blank, which is the same stack with a layer of HfO₂, less this stack's. The learned potential is poor for open 4f shells, so it melted Y in place of Gd, and only the DFT relaxation tells the two apart. There Gd is trivalent, with its 4f electrons held in the core, so their levels are left out of the gap. Our DFT code has no PAW file of Eu, Gd or Yb with 4f in the core, so VASP calculated these cells. The undoped ones are our DFT code's.", "check_against_measurements": "This method missed its check: for six elements, differences between mean shifts were 0.32 V off, where 0.25 was allowed and predicting no change gives 0.44. That supports a large change's direction, and not its size. The other quantities are unchecked. Measured with Gd alone, in other stacks: about −0.35 V from a cap of unknown dose, though +0.11 V without the gate's silicon overlayer (Caraveo-Frescas et al., Applied Physics Letters, 2012). No measured shift was compared for Li.", "limits": "There is no silicon channel, gate metal or fixed charge, and the layer was put at the interface by hand. The potentials have no explicit long-range electrostatics. PET-MAD's energies favour large dipoles more than r²SCAN's do, so it probably exaggerates differences between layers. The slab's free faces can set its gap. The melt's height is fixed by an assumed volume for each oxide, which the added thickness mostly repeats.", "note": "This is one small glass. Its step scatters from glass to glass by 0.6 to 1.2 V, depending on the layer, so only the mean of many is a prediction. A state's shares are of its weight inside VASP's PAW spheres, and another division would give other shares.", "zero_of_the_shifts": "The blank only adds HfO₂ to HfO₂, which should shift nothing, yet its vacuum step lies 0.26 ± 0.05 V from that of the stack with no layer, for an unknown cause. So the zero of these shifts is unsure by about that much, and those from the blank were mostly more negative than the measured ones.", "threshold_shift_of_all_cells_V": {"mean": -0.629, "standard_error": 0.085, "cells": 126, "mean_from_the_stack_with_no_layer": -0.366}, "r2SCAN": {"vacuum_step_hafnia_less_silica_eV": -0.497, "slab_gap_eV": 4.349, "highest_filled_state_shares": {"O": 0.94, "Si": 0.0, "Hf": 0.06, "Gd": 0.0, "Li": 0.0}, "lowest_empty_state_shares": {"O": 0.39, "Si": 0.25, "Hf": 0.13, "Gd": 0.21, "Li": 0.02}, "threshold_shift_V": -0.769, "largest_force_left_eV_per_angstrom": 0.151, "dopants": {"Gd": {"effective_coordination_number": 5.08, "oxygen_bond_angstrom": 2.28, "share_of_its_oxygens_on_Si": 0.36, "share_of_its_oxygens_on_Hf": 0.64}, "Li": {"effective_coordination_number": 2.07, "oxygen_bond_angstrom": 1.835, "share_of_its_oxygens_on_Si": 1.0, "share_of_its_oxygens_on_Hf": 0.0}}, "Si_O_Si_bridges": 43, "oxygens_on_one_Si": 10, "O_O_bonds": 0}, "structure_from_the_learned_potentials": {"cell_angstrom": [10.5, 10.5, 29.0], "elements": "O O Si O O O O O O Si Si O Si Si Si O O O Si O O O Si O O O Si Si O O Si O O O Si O Si O O Si O O O O O Si O Si O Si Si O O Si Si Si O O O O O Si O O O O Si Si O O O O Hf O O Hf Hf O O Hf O O O Hf O O O O O O O O O Hf O O O Hf Hf O O Hf O Hf O O Hf O Hf O Hf O O O Hf O Hf Hf O O O O O Hf Hf O Hf Hf Hf Hf O O O O O O Hf O O O O Hf O O O Gd Gd Gd O O O O Gd O O Gd O Gd Li O Li O", "tags": "011110111000001011111011111000010110111000100010011000110110111011010101211221211111222112112222112221111222212121111222221121121111112211222222111111111111111111", "positions_angstrom": [[4.499, 5.243, 8.146], [2.674, 5.709, 10.042], [7.104, 2.8, 12.751], [8.559, 8.569, 13.304], [9.134, 6.74, 15.096], [5.368, 9.921, 7.976], [6.588, 7.029, 12.553], [0.312, 7.585, 17.698], [0.22, 6.708, 9.837], [0.792, 3.009, 8.797], [7.914, 2.068, 6.522], [8.447, 5.785, 8.656], [2.76, 0.124, 5.782], [0.438, 2.083, 6.012], [9.156, 6.308, 10.021], [2.792, 8.955, 5.369], [8.957, 5.055, 11.039], [1.839, 2.616, 9.923], [9.35, 8.324, 14.715], [8.159, 2.626, 11.542], [0.453, 8.532, 14.361], [0.823, 3.657, 5.627], [5.66, 5.693, 12.304], [5.966, 0.916, 10.01], [7.005, 9.537, 11.497], [7.622, 2.519, 14.263], [2.936, 2.78, 11.087], [3.788, 9.513, 8.17], [1.086, 4.467, 8.078], [6.609, 2.054, 5.517], [2.963, 7.455, 6.199], [5.209, 5.842, 10.728], [4.731, 3.863, 5.892], [2.56, 3.732, 12.389], [4.135, 5.086, 9.733], [4.02, 1.155, 5.364], [1.552, 6.634, 10.818], [0.076, 3.244, 12.013], [4.459, 5.784, 13.376], [8.201, 5.135, 7.199], [9.337, 1.757, 5.769], [6.716, 5.608, 6.63], [0.773, 4.258, 14.264], [8.079, 3.522, 7.226], [2.84, 0.066, 7.401], [6.01, 0.874, 8.392], [4.158, 3.535, 10.319], [5.057, 2.26, 6.05], [9.622, 5.495, 6.428], [9.364, 3.499, 10.981], [5.964, 0.266, 11.495], [3.342, 8.028, 7.677], [1.396, 0.926, 5.322], [5.08, 5.308, 6.617], [1.054, 4.32, 12.708], [7.663, 8.157, 12.035], [7.493, 1.018, 7.713], [0.777, 0.62, 15.081], [0.988, 5.796, 12.117], [1.676, 6.366, 6.216], [2.164, 7.984, 11.341], [3.631, 0.632, 13.13], [9.833, 3.053, 9.514], [4.261, 6.503, 5.819], [3.536, 9.633, 9.722], [6.438, 4.289, 12.645], [0.707, 5.04, 6.566], [1.476, 9.723, 14.864], [0.707, 1.94, 7.594], [2.997, 1.302, 11.742], [5.08, 1.998, 7.663], [4.701, 10.1, 12.335], [9.056, 4.692, 22.139], [5.569, 10.23, 20.038], [9.096, 10.182, 20.0], [3.804, 2.105, 23.245], [7.304, 2.106, 23.247], [3.759, 9.917, 18.106], [5.553, 6.054, 23.62], [1.933, 9.054, 18.135], [1.986, 10.139, 19.973], [5.455, 7.392, 19.179], [7.185, 4.92, 18.05], [9.088, 8.923, 18.076], [0.3, 8.828, 21.863], [9.057, 3.25, 23.669], [3.804, 8.827, 21.86], [3.792, 4.925, 18.102], [3.966, 1.811, 14.161], [3.808, 6.106, 21.661], [0.18, 2.436, 17.905], [3.824, 2.354, 18.038], [7.298, 8.826, 21.862], [9.049, 9.94, 22.146], [7.302, 6.108, 21.661], [9.05, 0.806, 23.619], [2.046, 4.953, 20.034], [0.33, 6.392, 19.521], [5.552, 9.944, 22.149], [7.309, 3.577, 21.853], [2.053, 3.247, 23.663], [0.216, 1.062, 19.55], [7.612, 7.438, 17.645], [6.39, 1.921, 15.784], [9.044, 5.003, 19.927], [0.304, 6.108, 21.66], [5.557, 4.694, 22.138], [5.553, 0.809, 23.626], [0.301, 7.351, 23.249], [9.087, 7.516, 19.671], [3.803, 7.352, 23.249], [8.925, 2.219, 19.671], [9.048, 8.496, 23.674], [7.462, 10.133, 18.063], [7.266, 0.955, 19.55], [5.507, 7.364, 15.828], [5.442, 3.632, 18.331], [0.302, 2.104, 23.243], [2.052, 6.052, 23.616], [3.806, 3.576, 21.851], [2.052, 0.805, 23.616], [0.3, 0.857, 21.66], [5.624, 2.213, 19.736], [7.287, 6.422, 19.484], [7.299, 7.351, 23.25], [0.382, 4.974, 18.106], [2.11, 3.568, 18.367], [2.052, 9.939, 22.144], [9.029, 3.735, 18.287], [3.871, 6.242, 19.606], [5.569, 4.942, 20.023], [9.177, 4.191, 16.289], [1.957, 3.529, 16.331], [2.001, 2.12, 19.754], [3.81, 0.857, 21.662], [2.052, 8.495, 23.672], [3.853, 0.899, 19.53], [2.33, 8.973, 16.049], [7.3, 0.857, 21.663], [0.304, 3.577, 21.849], [5.549, 8.498, 23.678], [2.056, 4.691, 22.138], [9.053, 6.054, 23.618], [5.555, 3.252, 23.664], [5.399, 3.689, 16.061], [3.496, 4.019, 14.856], [7.25, 5.98, 16.062], [0.136, 2.549, 15.653], [8.946, 9.204, 15.979], [2.672, 9.902, 13.709], [0.28, 10.207, 18.005], [5.72, 0.163, 15.909], [0.52, 5.837, 16.007], [8.428, 7.561, 10.739], [7.181, 2.33, 17.619], [3.773, 7.572, 14.62], [2.234, 7.44, 19.341], [5.724, 9.017, 17.391], [3.937, 8.427, 10.967], [6.116, 1.568, 12.446], [2.06, 9.755, 10.719], [2.603, 6.057, 15.382]]}, "structure_after_r2SCAN": {"cell_angstrom": [10.5, 10.5, 29.0], "elements": "O O Si O O O O O O Si Si O Si Si Si O O O Si O O O Si O O O Si Si O O Si O O O Si O Si O O Si O O O O O Si O Si O Si Si O O Si Si Si O O O O O Si O O O O Si Si O O O O Hf O O Hf Hf O O Hf O O O Hf O O O O O O O O O Hf O O O Hf Hf O O Hf O Hf O O Hf O Hf O Hf O O O Hf O Hf Hf O O O O O Hf Hf O Hf Hf Hf Hf O O O O O O Hf O O O O Hf O O O Gd Gd Gd O O O O Gd O O Gd O Gd Li O Li O", "tags": "011110111000001011111011111000010110111000100010011000110110111011010101211221211111222112112222112221111222212121111222221121121111112211222222111111111111111111", "positions_angstrom": [[4.499, 5.243, 8.146], [2.735, 5.797, 10.032], [7.118, 2.818, 12.721], [8.547, 8.751, 13.189], [9.11, 6.853, 14.917], [5.368, 9.921, 7.976], [6.703, 7.018, 12.504], [0.274, 7.669, 17.61], [0.266, 6.734, 9.755], [0.792, 3.009, 8.797], [7.914, 2.068, 6.522], [8.447, 5.785, 8.656], [2.76, 0.124, 5.782], [0.438, 2.083, 6.012], [9.205, 6.337, 9.979], [2.792, 8.955, 5.369], [9.004, 5.093, 11.011], [1.856, 2.623, 9.923], [9.35, 8.436, 14.58], [8.185, 2.656, 11.529], [0.448, 8.658, 14.194], [0.823, 3.657, 5.627], [5.718, 5.731, 12.24], [5.951, 0.97, 9.994], [6.955, 9.498, 11.337], [7.582, 2.544, 14.251], [2.95, 2.842, 11.092], [3.788, 9.513, 8.17], [1.086, 4.467, 8.078], [6.609, 2.054, 5.517], [2.963, 7.455, 6.199], [5.307, 5.87, 10.656], [4.731, 3.863, 5.892], [2.55, 3.791, 12.394], [4.173, 5.132, 9.73], [4.02, 1.155, 5.364], [1.579, 6.706, 10.767], [0.114, 3.27, 11.944], [4.486, 5.884, 13.254], [8.201, 5.135, 7.199], [9.337, 1.757, 5.769], [6.716, 5.608, 6.63], [0.632, 4.377, 14.172], [8.079, 3.522, 7.226], [2.84, 0.066, 7.401], [6.01, 0.874, 8.392], [4.17, 3.592, 10.328], [5.057, 2.26, 6.05], [9.622, 5.495, 6.428], [9.378, 3.53, 10.95], [5.979, 0.266, 11.449], [3.342, 8.028, 7.677], [1.396, 0.926, 5.322], [5.08, 5.308, 6.617], [1.031, 4.392, 12.653], [7.699, 8.194, 11.948], [7.493, 1.018, 7.713], [0.786, 0.737, 14.914], [0.995, 5.851, 12.033], [1.676, 6.366, 6.216], [2.162, 8.058, 11.327], [3.747, 0.701, 13.153], [9.828, 3.057, 9.487], [4.261, 6.503, 5.819], [3.542, 9.674, 9.721], [6.43, 4.296, 12.596], [0.707, 5.04, 6.566], [1.459, 9.822, 14.77], [0.707, 1.94, 7.594], [3.103, 1.393, 11.787], [5.08, 1.998, 7.663], [4.74, 10.114, 12.333], [9.016, 4.752, 21.96], [5.529, 10.289, 19.854], [9.062, 10.255, 19.838], [3.765, 2.166, 23.066], [7.265, 2.167, 23.068], [3.701, 10.012, 17.97], [5.514, 6.115, 23.441], [1.892, 9.132, 18.036], [1.937, 10.206, 19.83], [5.431, 7.417, 19.056], [7.15, 4.96, 17.943], [9.057, 8.994, 17.947], [0.261, 8.889, 21.684], [9.017, 3.31, 23.49], [3.764, 8.888, 21.681], [3.735, 4.984, 17.916], [4.204, 1.866, 14.183], [3.769, 6.167, 21.482], [0.108, 2.517, 17.76], [3.782, 2.423, 17.854], [7.259, 8.887, 21.683], [9.009, 10.001, 21.967], [7.263, 6.168, 21.482], [9.01, 0.867, 23.44], [2.021, 5.006, 19.867], [0.295, 6.468, 19.383], [5.512, 10.005, 21.97], [7.269, 3.638, 21.674], [2.014, 3.308, 23.484], [0.153, 1.134, 19.388], [7.603, 7.481, 17.503], [6.141, 1.927, 15.582], [9.015, 5.075, 19.784], [0.265, 6.169, 21.481], [5.517, 4.755, 21.959], [5.513, 0.87, 23.446], [0.261, 7.412, 23.07], [9.044, 7.578, 19.54], [3.763, 7.413, 23.07], [8.839, 2.286, 19.48], [9.009, 8.556, 23.495], [7.441, 10.187, 17.918], [7.198, 1.02, 19.376], [5.45, 7.397, 15.714], [5.407, 3.692, 18.164], [0.263, 2.165, 23.064], [2.012, 6.113, 23.437], [3.767, 3.637, 21.672], [2.013, 0.866, 23.437], [0.261, 0.918, 21.481], [5.565, 2.273, 19.574], [7.26, 6.482, 19.339], [7.259, 7.412, 23.071], [0.334, 5.041, 17.988], [2.062, 3.637, 18.205], [2.012, 10.0, 21.965], [8.991, 3.832, 18.163], [3.834, 6.278, 19.442], [5.5, 4.978, 19.858], [9.093, 4.34, 16.188], [1.866, 3.635, 16.185], [1.95, 2.173, 19.559], [3.77, 0.918, 21.483], [2.013, 8.556, 23.493], [3.813, 0.983, 19.364], [2.253, 9.05, 15.968], [7.26, 0.918, 21.484], [0.265, 3.638, 21.67], [5.51, 8.559, 23.499], [2.017, 4.752, 21.959], [9.013, 6.115, 23.439], [5.515, 3.312, 23.485], [5.391, 3.864, 15.936], [3.492, 4.208, 14.819], [7.223, 5.989, 15.893], [-0.008, 2.628, 15.501], [8.979, 9.295, 15.868], [2.733, 10.016, 13.694], [0.246, 10.284, 17.869], [5.699, 0.092, 15.684], [0.477, 5.954, 15.89], [8.503, 7.607, 10.677], [6.997, 2.33, 17.405], [3.772, 7.721, 14.459], [2.222, 7.49, 19.185], [5.686, 9.048, 17.292], [3.944, 8.49, 10.984], [6.176, 1.55, 12.406], [2.072, 9.844, 10.753], [2.559, 6.192, 15.204]]}, "run_times": ["melt and quench of 2 cells with the learned potential PET-MAD, 64 runs (162 atoms): 2,185 to 7,418 s each on 4 vCPUs (AMD EPYC, Intel Xeon).", "r²SCAN relaxation in VASP, 126 runs (162 atoms): 1,263 to 5,955 s each on 16 vCPUs (AMD EPYC, Intel Xeon).", "HSE06 single point in VASP, 4 runs (162 atoms): 1,555 to 2,656 s each on 16 vCPUs (AMD EPYC)."]}